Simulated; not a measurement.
{"formula": "In7AlSb8", "space_group": "F-43m", "property": "surface energy and band edges", "of": {"face": "(1 1 0)", "terminations": ["In3AlSb4, with In4Sb4 at 2.29 Å beneath it as cut", "In4Sb4, with In3AlSb4 at 2.29 Å beneath it as cut"]}, "method": {"name": "r²SCAN+rVV10 on a slab, with HSE06 for the band edges that are marked so", "program": "dft", "known_error": "In our tests on ten faces, ionisation energies were on average 0.4 eV off in HSE06 and 0.8 in r²SCAN, and up to 1.1 and 1.7 too low (MgO), and seven faces' affinities 0.3 and 0.4 eV off on average, and up to 0.9 and 1.2; the surface energy is untested."}, "notes": ["The cut breaks 5.9 In–Sb (2.80 to 2.83 Å) and 0.8 Al–Sb (2.71 Å) bonds per nm², for the two new faces together.", "The slab's two sides differ, so its energy and stress are their means, and any pair of numbers is in the order of the terminations.", "The slab is bare and stoichiometric. A learned potential (PET-OMat) chose its cut and starting positions, from which r²SCAN+rVV10 relaxed it, with its middle held. A reconstruction may have been missed.", "The remaining notes are on the crystal's structure and ground state.", "The ground state's two gaps alone don't show whether spin–orbit coupling has inverted the bands.", "With spin–orbit coupling a gap in r²SCAN+rVV10 is usually too narrow, unless the bands are inverted, so it needn't be nearer the real one than the gap without."], "caution": "Some of these results are doubtful; see the notes after them.", "values": {"mean_surface_energy_J_per_m2": 0.57, "ionisation_energy_eV": [4.77, 4.74], "electron_affinity_eV": [4.44, 4.4], "ionisation_energy_hse06_eV": [4.89, 4.86], "electron_affinity_hse06_eV": [4.3, 4.27], "mean_tensile_surface_stress_averaged_over_directions_N_per_m": 0.5, "outer_atoms_move_out_from_slab_middle_A": [{"In": -0.51, "Al": -0.65, "Sb": {"least": 0.25, "greatest": 0.37}}, {"Sb": {"least": 0.18, "greatest": 0.37}, "In": -0.54}]}, "structure": {"cell": {"a": 12.947}, "sites": [["In", "4a", 0, 0, 0], ["In", "24g", 0.0008, 0.25, 0.25], ["Al", "4b", 0.5, 0.5, 0.5], ["Sb", "16e", 0.3792, 0.3792, 0.3792], ["Sb", "16e", 0.875, 0.875, 0.875]], "relaxed_in": "r²SCAN+rVV10", "starting_structure": "an ordered model of a disordered alloy, made by putting other elements into a structure from the Materials Project or the Crystallography Open Database and relaxing it with the learned potential PET-OMat", "slab": {"atoms": 80, "thickness_A": 22.9, "surface_cell": {"a": 9.15, "b": 12.95, "gamma": 90.0}}}, "ground_state": {"method": "r²SCAN+rVV10", "program": "dft", "energy_above_hull_meV_per_atom": 5, "magnetic_order": "none"}, "notes_on_the_results": {"notes": ["The values leave out spin–orbit coupling, which takes the crystal's gap from 0.34 to 0.12 eV, and can move both band edges. If it inverts the bands, the real face may have states that cross the gap.", "The remaining notes are on the crystal's structure and ground state.", "In r²SCAN+rVV10, a gap as narrow as this crystal's is often half the real one, or less."]}, "run_times": {"this_property": ["The learned potential PET-OMat, first guess at the structure, which DFT may not use (16 atoms): 7 s on 4 vCPUs (Intel Xeon).", "The learned potential PET-OMat, screening and relaxations of candidate slabs, 4 runs (at most 128 atoms): from 96 s (1 face) to 4.3 min (7 faces) on 16 vCPUs, summing to 9.2 min.", "r²SCAN+rVV10 single point, 19 runs: from 24 s (48 atoms, 4 k-points, cell with vacuum) to 9.6 min (96 atoms, 24 k-points, cell with vacuum) on 16 vCPUs, summing to 51 min.", "r²SCAN+rVV10 single point, 5 runs: from 34 s (32 atoms, 4 k-points, cell with vacuum) to 66 s (16 atoms, 96 k-points) on 4 vCPUs (AMD EPYC), summing to 4.4 min.", "r²SCAN+rVV10 relaxation in a fixed cell, 4 runs (cell with vacuum): from 21 s (32 atoms, 9 k-points, 4 steps) to 2.7 min (80 atoms, 6 k-points, 6 steps) on 16 vCPUs (AMD EPYC), summing to 4.8 min.", "r²SCAN+rVV10 single point with band energies, 2 runs (cell with vacuum): 58 s (48 atoms, 16 k-points, bands at 8 k-points) and 3.9 min (80 atoms, 12 k-points, bands at 12 k-points) on 16 vCPUs (AMD EPYC).", "r²SCAN+rVV10 single point with band energies, 2 runs (16 atoms, bands at 1 k-point): 13 s (3×3×3 k-mesh) and 19 s (4×4×4 k-mesh) on 4 vCPUs (AMD EPYC).", "HSE06 single point (16 atoms, 3×3×3 k-mesh): 22 s on 16 vCPUs (Intel Xeon).", "HSE06 single point (48 atoms, 4 k-points, cell with vacuum): 37 min on 32 vCPUs (AMD EPYC).", "HSE06 single point (32 atoms, 4 k-points, cell with vacuum): 13 min on 16 vCPUs (AMD EPYC).", "Together these used 42 vCPU-hours.", "These runs were for 6 cuts of its faces together."]}}